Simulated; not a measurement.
{"formula": "RbGe3NbO9", "space_group": "P-6c2", "property": "relaxed structure and formation energy", "method": {"name": "r²SCAN", "program": "dft", "known_error": "On oxides and halides in our tests, it missed measured formation enthalpies by 0.07 eV per atom and volumes by 1% on average. Its competing phases and elements may have used any of our builds. Put on one zero, their energies agreed within 0.13 meV per atom in nine of ten, but about one magnetic run in fifty ended in another state."}, "notes": ["The hull is built from a list of measured and predicted phases of these elements, in the same method. Most of those were relaxed by a learned potential and then loosely by DFT, which in a few left the potential's cell as it was.", "In our tests the cohesive energies of 22 transition metals missed by 0.4 eV per atom on average, and a compound carries its elements' errors in proportion.", "A label such as O1 counts that element's sites, in the structure's order.", "The formation energy is relative to bcc Rb, diamond Ge, bcc Nb and O₂ molecules.", "Our list of phases has no other structure of this formula, so none was compared.", "In a wide-gap oxide of Ti, V, Nb, Ta, Mo or W, the gap in r²SCAN is typically 0 to 15% below the measured edge of absorption, by our tests."], "caution": "Some of these results are doubtful; see the notes after them.", "structure": {"cell": {"a": 7.072, "c": 10.218}, "sites": [["Rb", "2a", 0, 0, 0], ["Ge", "6k", 0.4539, 0.0442, 0.25], ["Nb", "2c", "1/3", "2/3", 0], ["O", "6k", 0.4031, 0.2641, 0.25], ["O", "12l", 0.1059, 0.4359, 0.1105]], "relaxed_in": "r²SCAN", "before_relaxation": {"source": "a measured one from the Crystallography Open Database", "space_group": "P-6c2", "cell": {"a": 7.038, "c": 10.132}, "sites": [["Rb", "2a", 0, 0, 0], ["Ge", "6k", 0.4487, 0.0443, 0.25], ["Nb", "2c", "1/3", "2/3", 0], ["O", "6k", 0.4137, 0.2733, 0.25], ["O", "12l", 0.1067, 0.4313, 0.11]]}}, "values": {"formation_energy_eV_per_atom": -2.151, "energy_above_hull_meV_per_atom": 10, "cohesive_energy_eV_per_atom": 5.32, "band_gap_eV": 3.98, "gap_is_direct": false, "least_direct_gap_eV": 4.05, "density_g_per_cm3": 4.05, "volume_Å3_per_atom": 15.81, "magnetic_order": "none", "dimensions_of_bonding": 3, "is_polar": false, "nearest_neighbours_Å": {"Ge–O": 1.73, "Nb–O": 1.98, "Rb–O": 3.01}, "neighbours": {"Rb": "12 O (6 at 3.01 and 6 at 3.58 Å)", "Ge": "4 O (2 at 1.73 and 2 at 1.76 Å) [GeO₄ tetrahedron]", "Nb": "6 O at 1.98 Å [NbO₆ octahedron]", "O1": "2 Ge at 1.76 Å (129° apart) and 2 Rb at 3.58 Å", "O2": "1 Ge at 1.73 Å, 1 Nb at 1.98 Å (Ge–O–Nb 140°) and 1 Rb at 3.01 Å"}, "shortest_distances_of_other_pairs_Å": {"Ge–Ge": 3.18, "Ge–Nb": 3.48, "Rb–Ge": 3.99}, "lowest_mixture_of_other_formulas": [{"formula": "RbGeNbO5", "space_group": "Pna2_1", "share_of_atoms": 0.571, "formation_energy_eV_per_atom": -2.419, "structure_is_by_analogy": true}, {"formula": "GeO2", "space_group": "P4_2/mnm", "share_of_atoms": 0.429, "formation_energy_eV_per_atom": -1.818, "structure_is_from": "the Materials Project"}], "energy_above_that_mixture_meV_per_atom": 10}, "measured": ["Measured at an unlisted temperature: a = 7.038 Å and c = 10.132 Å (Choisnet et al., Journal of Solid State Chemistry, 1972; COD 1001076). The relaxed volume is 1.8% larger. In the measured cell, the relaxed fractional coordinates put every atom within 0.07 Å of its measured place.", "Measured: volume 15.52 Å³/atom (diffraction)."], "notes_on_the_results": {"notes": ["A learned potential took the relaxation's first steps, and DFT finished it. Its relaxation looked for no distortion of lower symmetry, except any that an order of spins or orbitals brings. A separate calculation of its harmonic phonons, in the same method, gave an imaginary mode. That may mean that the crystal would distort at 0 K. These values are for the structure as given.", "Through its 4 O, Ge shares corners with 2 Ge (Ge–O–Ge 129°) and 2 Nb. Through its 6 O, Nb shares corners with 6 Ge. That count leaves out Rb.", "The relaxed crystal is itself among the listed phases, one from the Materials Project, and the Materials Project or the COD lists a sample in its space group.", "No moments survive from a start with parallel spins.", "The band gap is indirect, from M to Γ. The least direct gap lies at M."]}, "run_times": {"relaxation_and_ground_state": ["r²SCAN single point, 2 runs (28 atoms): 39 s (108 k-points) and 45 s (48 k-points, spin-polarised) on 4 vCPUs (AMD EPYC).", "r²SCAN relaxation (28 atoms, 48 k-points, 5 steps): 18 s on 16 vCPUs (AMD EPYC).", "r²SCAN single point with band energies (28 atoms, 48 k-points, bands at 22 k-points): 15 s on 16 vCPUs (AMD EPYC).", "r²SCAN single point with band energies (28 atoms, 48 k-points, bands at 9 k-points): 27 s on 4 vCPUs (AMD EPYC).", "Together these used 16 vCPU-minutes."]}}